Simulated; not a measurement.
{"formula": "LaGeSbO6", "space_group": "P312", "property": "Pockels effect", "method": {"name": "r²SCAN perturbation theory for χ⁽²⁾, the Raman tensors, the Born charges and the vibrations at Γ, in a clamped cell at 0 K and at low optical frequency", "program": "The DFT code, with our own scripts for combining those by Veithen, Gonze and Ghosez's formula", "known_error": "In our tests on ten bulk crystals with gaps over 1.5 eV in r²SCAN, a main entry was typically 16% from the measured one and 0.6 to 1.3 times it, but three or four times off against films of AlN and GaN, and other entries were rougher."}, "notes": ["r is in Voigt's notation, with x along a and z along c. Symmetry gives the entries that aren't listed, and all change sign in the inverted crystal.", "Each largest value is over all polarisations of the light and directions of the field. The field's sense, which isn't given, is the one that makes r positive, and its parts' signs follow that.", "A field E changes the refractive index n by −n³rE/2.", "A direction in square brackets is a lattice vector's.", "The values leave out spin–orbit coupling.", "The remaining notes are on the crystal's structure and ground state.", "The gap in r²SCAN is typically 20 to 30% too narrow, by our tests."], "structure": {"cell": {"a": 5.127, "c": 5.246}, "sites": [["La", "1a", 0, 0, 0], ["Ge", "1d", "1/3", "2/3", 0.5], ["Sb", "1f", "2/3", "1/3", 0.5], ["O", "6l", 0.0116, 0.3803, 0.2933]], "relaxed_in": "r²SCAN", "starting_structure": "a calculated one, made by putting other elements into a structure from the Materials Project or the Crystallography Open Database and relaxing it with the learned potential PET-OMat"}, "values": {"largest_r_pm_per_V": 0.52, "largest_n3r_pm_per_V": 3.8, "largest_n3r_over_the_permittivity_along_the_field_pm_per_V": 0.25, "of_the_largest_r": {"light_polarised": "at θ = 73° from z and φ = 60° from x", "field": "along [1 −1 0]", "electrons_part_pm_per_V": 0.26, "ions_part_pm_per_V": 0.26, "clamped_permittivity_along_the_field": 15.1, "vibrations_that_give_most": [{"frequency_cm-1": 432, "part_pm_per_V": 0.17, "kinetic_energy": "93% on O"}, {"frequency_cm-1": 344, "part_pm_per_V": 0.12, "kinetic_energy": "66% on Ge and 26% on Sb"}, {"frequency_cm-1": 500, "part_pm_per_V": -0.1, "kinetic_energy": "90% on O"}]}, "r_pm_per_V": {"r22": 0.48, "r41": -0.16}, "electrons_parts_pm_per_V": {"r22": 0.29, "r41": 0.0}, "ions_parts_pm_per_V": {"r22": 0.19, "r41": -0.16}, "refractive_indices_for_light_polarised": {"across c": 1.939, "along c": 1.882}}, "ground_state": {"method": "r²SCAN", "program": "dft", "energy_above_hull_meV_per_atom": 0, "magnetic_order": "none"}, "notes_on_the_results": {"notes": ["The electrons' response keeps r²SCAN's own gap, which is about 4.5 eV on its k-mesh, though a mesh can miss the band edges. The cell is clamped, as above its acoustic resonances, so the part that a piezoelectric strain adds is left out.", "The product n³r is largest for about the same light and field as r.", "The ratio of n³r to the clamped permittivity along the field is largest for about the same light and field as r."]}, "run_times": {"this_property": ["r²SCAN DFPT Raman tensors and χ⁽²⁾ with their ground state (9 atoms, 3×3×3 k-mesh, 4×4×4 k-mesh for the density and further k-points of its own for the field's response): 30 s on 16 vCPUs (AMD EPYC).", "r²SCAN DFPT Γ-point phonons, permittivity and Born charges with their ground state (9 atoms, 81 k-points, further k-points of its own for the field's response): 40 s on 4 vCPUs (Intel Xeon 6975P-C).", "Together these used 11 vCPU-minutes."]}}